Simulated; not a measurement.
{"formula": "K3Na3PuI8", "space_group": "R-3m", "property": "Bader charges", "method": {"name": "r²SCAN+U (U = 1 eV on Pu), with Bader's analysis of the density", "program": "our DFT code", "known_error": "In our tests on over 100 crystals, our DFT code's and VASP's mean charges of an element differed by 0.01 e in the median, and by about 0.3 e at most, in perchlorates, where our DFT code's match a calculation with all the electrons."}, "notes": ["A Bader charge is not an oxidation state: in a salt it's usually smaller, and in an alloy it also counts how the atoms share the space.", "Our own script averages the atoms' charges, and gives any maximum of the density on a bond between two like atoms of a non-metal or metalloid to those atoms.", "The values leave out spin–orbit coupling.", "The remaining notes are on the crystal's structure and ground state.", "In our tests, r²SCAN+U put plutonium's dihalides, Pu₂Cl₅ and Pu₂Br₅ 40 to 110 meV per atom below mixtures of the metal and the trihalide. That is doubtful, since a study of the phase diagram of Pu and PuCl₃ found no lower chloride (Los Alamos report LADC-5728).", "The ground state's two gaps alone don't show whether spin–orbit coupling has inverted the bands.", "With spin–orbit coupling a gap in r²SCAN+U is usually too narrow, unless the bands are inverted, so it needn't be nearer the real one than the gap without.", "r²SCAN+U can choose the wrong magnetic order, or give one to a crystal that really has none."], "caution": "The crystal's structure or ground state is in some doubt; see the notes after the results.", "structure": {"cell": {"a": 9.419, "c": 24.256}, "sites": [["K", "9d", 0.5, 0, 0.5], ["Na", "9e", 0.5, 0, 0], ["Pu", "3a", 0, 0, 0], ["I", "6c", 0, 0, 0.2584], ["I", "18h", 0.1665, 0.8335, 0.0749]], "relaxed_in": "r²SCAN+U (U = 1 eV on Pu)", "starting_structure": "a calculated one from the Alexandria database"}, "values": {"mean_charges_e": {"K": 0.83, "Na": 0.88, "Pu": 1.42, "I": -0.82}, "mean_basin_volumes_Å3": {"K": 23.2, "Na": 10.8, "Pu": 26.6, "I": 59.2}}, "ground_state": {"method": "r²SCAN+U", "program": "our DFT code", "energy_above_hull_meV_per_atom": 11, "magnetic_order": "ferromagnetic", "kind_of_order_is_decided_in_this_method": false}, "notes_on_the_results": {"notes": ["The basins leave out 3% of the cell, where the density is under 0.001 electrons per bohr³.", "The remaining notes are on the crystal's structure and ground state.", "The ground state's moments on plutonium are the spins alone, without the orbital moments that spin–orbit coupling brings. The real moments on plutonium, and their order, may be quite different, or they may vanish.", "The magnetic order is undecided, since the lowest states are too close to rank with confidence. The spins lie 9.4 Å or more apart and hardly couple, so they would be paramagnetic at all but the lowest temperatures.", "The gap depends on the order: in r²SCAN+U and on the same k-points, another state, with opposed spins and no net moment, has a gap that is 0.06 eV wider."]}, "run_times": {"this_property": ["Our DFT code, r²SCAN+U single point with Bader charges (15 atoms, 4×4×4 k-mesh, spin-polarised): 52 s on 16 vCPUs (Intel Xeon)."]}}